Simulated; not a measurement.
{"formula": "Y2Ga12Al", "space_group": "P4/nbm", "property": "plasma frequency and Fermi velocity", "method": {"name": "r²SCAN", "program": "The DFT code and BoltzTraP2 26.3.1", "known_error": "In our tests on 28 metals, its plasma frequencies missed the measured ones by 13% in the median and were mostly too high, most of all in the magnets Fe and FeSn, at 1.7 and 2.6 times the measured."}, "notes": ["BoltzTraP2 interpolated the bands from 4416 irreducible k-points. The sums over the Fermi surface are at 300 K, without spin–orbit coupling. The plasma frequency is Drude's, unscreened. All electrons are taken to have one mean free path λ, which isn't calculated. Correlations that make electrons heavier are left out."], "structure": {"origin_choice": 2, "cell": {"a": 5.821, "c": 16.803}, "sites": [["Y", "4h", 0.75, 0.25, 0.275], ["Ga", "4g", 0.25, 0.25, 0.2015], ["Ga", "4g", 0.25, 0.25, 0.3469], ["Ga", "8m", 0.0008, 0.9992, 0.1052], ["Ga", "8m", 0.0692, 0.9308, 0.5666], ["Al", "2c", 0.75, 0.25, 0]], "relaxed_in": "r²SCAN", "starting_structure": "a calculated one from the Alexandria database"}, "values": {"plasma_frequency_eV": 3.74, "rms_fermi_velocity_1e5_m_per_s": 7.3, "resistivity_times_mean_free_path_1e-16_ohm_m2": 27.6, "lowest_plasma_frequency_eV": 2.64, "highest_plasma_frequency_eV": 4.18, "resistivity_times_mean_free_path_along_best_axis_1e-16_ohm_m2": 22.8, "resistivity_times_mean_free_path_along_worst_axis_1e-16_ohm_m2": 47.7}, "ground_state": {"method": "r²SCAN", "program": "dft", "energy_above_hull_meV_per_atom": 49, "magnetic_order": "none"}, "notes_on_the_results": {"notes": ["The plasma frequency is 4.18 eV in the ab plane and 2.64 along c, with a root mean square of 3.74. On their own k-mesh, these sums have 0.19 states per eV and atom at the Fermi level.", "The resistivity times λ is 22.8 × 10⁻¹⁶ Ω m² in the ab plane and 47.7 along c, with a harmonic mean of 27.6."]}, "run_times": {"this_property": ["r²SCAN single point with band energies, 17 runs (30 atoms, 100 k-points): from 26 s (bands at 24 k-points) to 6.6 min (bands at 654 k-points) on 16 vCPUs, summing to 48 min.", "BoltzTraP2, band interpolation and Boltzmann transport, 6 runs (30 atoms): from 4 s (13 bands, 24 irreducible k-points) to 31 s (14 bands, 1,656 irreducible k-points) on 4 vCPUs (AMD EPYC), summing to 65 s.", "BoltzTraP2, band interpolation and Boltzmann transport (30 atoms, 14 bands, 4,416 irreducible k-points): 1.9 min on 32 vCPUs (AMD EPYC).", "Together these used 14 vCPU-hours."]}}